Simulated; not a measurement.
{"formula": "Dy", "space_group": "P6_3/mmc", "property": "the elastic constants, and the bulk, shear and Young's moduli", "method": {"name": "small strains, starting from the crystal as relaxed in PBEsol", "program": "our DFT code", "run_in": "PBEsol", "as_run": ["Our DFT code strained the relaxed crystal, in PBEsol."], "in_general": "The cell is strained slightly along each independent direction, its atoms are relaxed, and the elastic constants are read from the stresses, in the ground state's own method and magnetic order. The moduli are Hill's means for a dense polycrystal at 0 K. They say how a perfect crystal gives at first, and nothing of when it yields or breaks. Our DFT code, VASP or ABINIT gives the forces and stresses, and our own scripts fit the constants to them. Outside our DFT code they also relax the atoms, and they correct VASP's stress for its cutoff.", "caveats": ["Our PAW files hold the 4f electrons of Dy in the core, as those of a trivalent ion, so its 4f moments and levels are left out unless a method treats that shell by name."]}, "notes": ["Our DFT code strained the relaxed crystal, in PBEsol."], "values": {"bulk_modulus_in_GPa": 42, "shear_modulus_in_GPa": 26, "Young's_modulus_in_GPa": 65}, "structure": {"cell": {"a": 3.54, "c": 5.533}, "sites": [["Dy", "2c", "1/3", "2/3", 0.25]], "relaxed_in": "PBEsol", "starting_structure": "a measured one from the Crystallography Open Database"}, "notes_on_the_results": {"notes": ["Elastic constants in GPa (atoms relaxed under strains of about 2%, x along a and y in the plane of a and b): C₁₁ = 74.4, C₁₂ = 21.1, C₁₃ = 25.6, C₃₃ = 89.1, C₄₄ = 24.5.", "A polycrystal, by Hill's mean: bulk modulus 42.3 GPa, shear modulus 26.1 GPa, Young's modulus 64.9 GPa, Poisson's ratio 0.24."]}, "run_times": {"this_calculation": ["Our DFT code, PBEsol relaxation in a fixed cell for the elastic constants, 2 runs (2 atoms, 7,935 k-points, 1 step): 3 s each on 4 vCPUs (AMD EPYC).", "Our DFT code, PBEsol relaxation in a fixed cell for the elastic constants, 2 runs (2 atoms, 7,935 k-points, 3 steps): 13 to 17 s each on 16 vCPUs (AMD EPYC).", "Together these used 8.4 vCPU-minutes."]}}